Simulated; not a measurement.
{"formula": "Cs2AcUS4", "space_group": "P2/m", "property": "effective masses", "method": {"name": "r²SCAN+rVV10 without spin–orbit coupling or phonons, as the bare bands' conductivity masses, averaged over each edge's carriers at 300 K", "program": "The DFT code and BoltzTraP2 26.3.1", "known_error": "Our tests don't cover masses that fail their checks, or that are from a gap under 0.1 eV."}, "notes": ["Carrier masses, by BoltzTraP2 on the DFT code's bands in r²SCAN+rVV10 without spin–orbit coupling, whose gap is 0.05 eV. They are averaged over the carriers in all of a band edge's valleys at 300 K, with one relaxation time. The figures in these notes are only a guide, and aren't given as values.", "Values are capped at 50 mₑ. A heavier mass is only rough, and the interpolation's noise can make it far too light.", "In reality an actinide's 5f bands are much changed by spin–orbit coupling and by correlation, which are left out, so the figures for any edge that is made of them are only a rough guide.", "The remaining notes are on the crystal's structure and ground state.", "A partly filled 5f shell has several states in r²SCAN, and a calculation can end in one that is up to 0.1 eV per atom above the lowest, with another gap and another ranking of the magnetic orders.", "The ground state's moments on uranium are the spins alone, without the orbital moments that spin–orbit coupling brings. The real moments on uranium, and their order, may be quite different, or they may vanish.", "r²SCAN puts the filled 5f levels of uranium too high and the empty ones too low, so the real gap may be much wider than r²SCAN's.", "r²SCAN+rVV10 can choose the wrong magnetic order, or give one to a crystal that really has none."], "caution": "Some of these results are doubtful; see the notes after them.", "values": {"electron_mass_mₑ": null, "hole_mass_mₑ": null}, "structure": {"cell": {"a": 7.493, "b": 4.321, "c": 8.427, "beta": 107.23}, "sites": [["Cs", "1a", 0, 0, 0], ["Cs", "1e", 0.5, 0.5, 0], ["Ac", "1f", 0, 0.5, 0.5], ["U", "1g", 0.5, 0, 0.5], ["S", "2m", 0.2439, 0, 0.6933], ["S", "2n", 0.2834, 0.5, 0.3128]], "relaxed_in": "r²SCAN+rVV10", "starting_structure": "a calculated one from the Alexandria database"}, "ground_state": {"method": "r²SCAN+rVV10", "program": "dft", "energy_above_hull_meV_per_atom": 14, "magnetic_order": "ferromagnetic", "kind_of_order_is_decided_in_this_method": false}, "notes_on_the_results": {"notes": ["Electrons, whose edge lies at Γ: 0.27 mₑ along b, 0.46 at 2° from the normal to the bc plane and 0.67 at 2° from c, with a harmonic mean of 0.41. Their density-of-states mass, that of one band with both spins which would hold as many carriers as all their valleys do, is 0.44 mₑ. At the edge's own wavevector, the next band of its spin lies 1.13 eV higher. Among the states within 0.1 eV of the edge, that vertical distance falls to about 0.01 eV. The other spin's edge lies about 0.20 eV higher.", "Holes, whose edge lies at Γ: 0.73 mₑ along b, 22.5 along a and 170 normal to the ab plane, with a harmonic mean of 2.11. Their density-of-states mass, that of one band with both spins which would hold as many carriers as all their valleys do, is 3.39 mₑ. At the edge's own wavevector, the next band of its spin lies 0.14 eV lower. Among the states within 0.1 eV of the edge, that vertical distance falls to about 0.06 eV. The other spin's edge lies about 2.67 eV lower.", "With a gap under 0.1 eV the masses are unsure, since a slight error in the levels could close it, or change a light mass greatly.", "The remaining notes are on the crystal's structure and ground state.", "The magnetic order is undecided, since the lowest states are too close to rank with confidence."]}, "run_times": {"this_property": ["r²SCAN+rVV10 single point with band energies, 6 runs (8 atoms, 384 k-points, spin-polarised): from 2.4 min (bands at 136 k-points) to 10 min (bands at 63 k-points) on 16 vCPUs, summing to 31 min.", "BoltzTraP2, band interpolation and Boltzmann transport (8 atoms, 7 bands, 644 irreducible k-points): 26 s on 4 vCPUs (AMD EPYC).", "Together these used 8.2 vCPU-hours."]}}